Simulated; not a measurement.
{"formula": "Ba6Au5Sb", "space_group": "Immm", "property": "Mössbauer parameters", "of": {"nucleus": "197Au"}, "method": {"name": "r²SCAN", "program": "dft", "known_error": "Those of linear gold(I) were 11 to 38% too small, and those of square-planar gold(III) up to 1.9 mm/s off, most of all where the measured one is near zero."}, "notes": ["Spin–orbit coupling is left out, which can move the gradients at and beside Au and Sb. In our tests it moved some heavy elements' by next to nothing, and Bi's in Bi₂Se₃ by over half.", "The line was fitted to shifts from −1.47 to +2.45 mm/s, so one outside that range may be further off."], "caution": "Some of these results are doubtful; see the notes after them.", "structure": {"cell": {"a": 5.689, "b": 8.084, "c": 17.217}, "sites": [["Ba", "4g", 0, 0.2442, 0], ["Ba", "8l", 0, 0.2518, 0.3312], ["Au", "2b", 0, 0.5, 0.5], ["Au", "4i", 0, 0, 0.1675], ["Au", "4j", 0.5, 0, 0.3308], ["Sb", "2c", 0.5, 0.5, 0]], "relaxed_in": "r²SCAN", "starting_structure": "a calculated one from the Alexandria database"}, "values": {"sites": {"Au1": {"isomer_shift_mm_per_s": null, "quadrupole_splitting_mm_per_s": -1.58, "Vzz_1e21_V_per_m2": -14.8, "asymmetry": 0.15, "Vzz_axis": "along c"}, "Au2": {"isomer_shift_mm_per_s": null, "quadrupole_splitting_mm_per_s": -0.04, "Vzz_1e21_V_per_m2": -0.4, "asymmetry": 0.16, "Vzz_axis": "along a"}, "Au3": {"isomer_shift_mm_per_s": null, "quadrupole_splitting_mm_per_s": 0.51, "Vzz_1e21_V_per_m2": 4.7, "asymmetry": 0.42, "Vzz_axis": "along c"}}}, "ground_state": {"method": "r²SCAN", "program": "dft", "energy_above_hull_meV_per_atom": 51, "magnetic_order": "none"}, "notes_on_the_results": {"notes": ["The parameters are for atoms at rest. Velocities are for the γ ray of 77.3 keV. The splitting has the sign of eQVzz, for the ground level's tabulated quadrupole moment Q of +547 mb (Stone, IAEA, INDC(NDS)-0833, 2021). A site's number counts its element's sites in the structure's order.", "At Au1 the isomer shift comes out as +7.41 mm/s.", "At Au2 the isomer shift comes out as +7.23 mm/s.", "At Au2, a coarser mesh of k-points changes the quadrupole splitting by 0.01 mm/s.", "At Au3 the isomer shift comes out as +7.43 mm/s.", "By Löwdin's projections in the DFT code, Au1's d orbitals hold 9.74 electrons, and dxy + dx²−y² − (dxz + dyz)/2 − dz² is +0.01, with z along the axis of Vzz; Au2's d orbitals hold 9.73 electrons, and dxy + dx²−y² − (dxz + dyz)/2 − dz² is 0.00, with z along the axis of Vzz; Au3's d orbitals hold 9.75 electrons, and dxy + dx²−y² − (dxz + dyz)/2 − dz² is 0.00, with z along the axis of Vzz. These counts move charge from anions to cations, so they compare only between sites with like neighbours, and to about 0.03 electron. A positive imbalance makes Vzz more positive, but uneven p orbitals, which aren't counted, often outweigh it.", "The isomer shift is against a source in Pt, from the density at the nucleus by a straight line that is fitted to the measured shifts of 12 sites. It misses those by nearly a fifth of their range, so the shift isn't given as a value."]}, "run_times": {"this_property": ["r²SCAN single point with electric field gradients (12 atoms, 480 k-points): 2.5 min on 4 vCPUs (Intel Xeon).", "r²SCAN single point with electric field gradients on a coarser k-mesh as a check (12 atoms, 240 k-points): 28 s on 4 vCPUs (Intel Xeon).", "r²SCAN single point (12 atoms, 240 k-points): 10 s on 16 vCPUs (AMD EPYC).", "Together these used 15 vCPU-minutes."]}}